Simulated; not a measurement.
{"formula": "Ba2AgIn3Al4", "space_group": "P-4m2", "property": "electric field gradients and quadrupole couplings", "method": {"name": "r²SCAN", "program": "dft", "known_error": "In our tests on 74 crystals, 83 quadrupole couplings of various elements lay typically 10% from the measured ones, and within 25% four times in five, though small ones can be far off."}, "notes": ["The gradients are for atoms at rest. Vzz is the tensor's principal value of largest size. A coupling is the size of eQVzz/h, for the isotope's tabulated quadrupole moment Q (Stone, IAEA, INDC(NDS)-0833, 2021). A site's number counts its element's sites in the structure's order.", "Spin–orbit coupling is left out, which can move the gradients at and beside In. In our tests it moved some heavy elements' by next to nothing, and Bi's in Bi₂Se₃ by over half."], "caution": "Some of these results are doubtful; see the notes after them.", "values": {"sites": {"Ba": {"Vzz_1e21_V_per_m2": -3.14, "asymmetry": 0.85, "isotope": "137Ba", "quadrupole_coupling_size_MHz": 17.9, "highest_NQR_line_MHz": 9.97}, "Ag": {"Vzz_1e21_V_per_m2": -4.22, "asymmetry": 0.0}, "In1": {"Vzz_1e21_V_per_m2": -8.93, "asymmetry": 0.0, "isotope": "115In", "quadrupole_coupling_size_MHz": 167, "highest_NQR_line_MHz": 27.8}, "In2": {"Vzz_1e21_V_per_m2": -2.71, "asymmetry": 0.19, "isotope": "115In", "quadrupole_coupling_size_MHz": 50.6, "highest_NQR_line_MHz": 8.4}, "Al1": {"Vzz_1e21_V_per_m2": -1.87, "asymmetry": 0.0, "Vzz_axis": "along c", "isotope": "27Al", "quadrupole_coupling_size_MHz": 6.63, "highest_NQR_line_MHz": 1.99}, "Al2": {"Vzz_1e21_V_per_m2": -1.93, "asymmetry": 0.0, "Vzz_axis": "along c", "isotope": "27Al", "quadrupole_coupling_size_MHz": 6.85, "highest_NQR_line_MHz": 2.06}, "Al3": {"Vzz_1e21_V_per_m2": -0.33, "asymmetry": 0.97, "isotope": "27Al", "quadrupole_coupling_size_MHz": 1.18, "highest_NQR_line_MHz": 0.313}}}, "structure": {"cell": {"a": 4.703, "c": 11.664}, "sites": [["Ba", "2g", 0, 0.5, 0.249], ["Ag", "1a", 0, 0, 0], ["In", "1b", 0.5, 0.5, 0], ["In", "2g", 0, 0.5, 0.6354], ["Al", "1c", 0.5, 0.5, 0.5], ["Al", "1d", 0, 0, 0.5], ["Al", "2g", 0, 0.5, 0.8751]], "relaxed_in": "r²SCAN", "starting_structure": "a calculated one from the Alexandria database"}, "ground_state": {"method": "r²SCAN", "program": "dft", "energy_above_hull_meV_per_atom": 43, "magnetic_order": "none"}, "notes_on_the_results": {"notes": ["At Al3, a coarser mesh of k-points changes the gradient by 5%.", "By Löwdin's projections, Al1's p orbital along the axis of Vzz holds 0.75 electrons, and the two across it 0.62 each on average; Al2's p orbital along the axis of Vzz holds 0.74 electrons, and the two across it 0.62 each on average; Al3's p orbital along the axis of Vzz holds 0.72 electrons, and the two across it 0.76 each on average. These counts move charge from anions to cations, so they compare only between sites with like neighbours, and to about 0.03 electron. In our tests an imbalance of under 0.2 electron followed the gradient poorly.", "At Ba, Ag, In1 and In2, a coarser mesh of k-points may change the gradient by up to a quarter, or by 0.04 × 10²¹ V/m² where it is small.", "Where the asymmetry is near 1, Vzz's sign and axis say little."]}, "run_times": {"this_property": ["r²SCAN single point with electric field gradients, 2 runs (10 atoms): 13 s (726 k-points) and 19 s (1,568 k-points) on 16 vCPUs (AMD EPYC).", "r²SCAN single point (10 atoms, 384 k-points): 29 s on 4 vCPUs (AMD EPYC).", "Together these used 10 vCPU-minutes."]}}